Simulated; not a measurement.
{"formula": "NaH4I", "space_group": "Immm", "property": "electric field gradients and quadrupole couplings", "method": {"name": "r²SCAN+rVV10", "program": "dft", "known_error": "In our tests on 74 crystals, 83 quadrupole couplings of various elements lay typically 10% from the measured ones, and within 25% four times in five, though small ones can be far off."}, "notes": ["The gradients are for atoms at rest. Vzz is the tensor's principal value of largest size. A coupling is the size of eQVzz/h, for the isotope's tabulated quadrupole moment Q (Stone, IAEA, INDC(NDS)-0833, 2021).", "Spin–orbit coupling is left out, which can move the gradients at and beside I. In our tests it moved some heavy elements' by next to nothing, and Bi's in Bi₂Se₃ by over half.", "Our tests had no ²H.", "The remaining notes are on the crystal's structure and ground state.", "The gap in r²SCAN+rVV10 is typically 20 to 30% too narrow, by our tests.", "With spin–orbit coupling a gap in r²SCAN+rVV10 is usually too narrow, so it needn't be nearer the real one than the gap without."], "values": {"sites": {"Na": {"Vzz_1e21_V_per_m2": 1.0, "asymmetry": 0.01, "isotope": "23Na", "quadrupole_coupling_size_MHz": 2.51, "highest_NQR_line_MHz": 1.26}, "H": {"Vzz_1e21_V_per_m2": 3.18, "asymmetry": 0.03, "isotope": "2H", "quadrupole_coupling_size_MHz": 0.22, "highest_NQR_line_MHz": 0.166}, "I": {"Vzz_1e21_V_per_m2": -8.41, "asymmetry": 0.01, "Vzz_axis": "along c", "isotope": "127I", "quadrupole_coupling_size_MHz": 140, "highest_NQR_line_MHz": 42.0}}}, "structure": {"cell": {"a": 4.362, "b": 4.407, "c": 12.831}, "sites": [["Na", "2a", 0, 0, 0], ["H", "8l", 0, 0.0846, 0.1971], ["I", "2c", 0.5, 0.5, 0]], "relaxed_in": "r²SCAN+rVV10", "starting_structure": "a calculated one from the Alexandria database"}, "ground_state": {"method": "r²SCAN+rVV10", "program": "dft", "energy_above_hull_meV_per_atom": 47, "magnetic_order": "none"}, "notes_on_the_results": {"notes": ["By Löwdin's projections, I's p orbital along the axis of Vzz holds 1.98 electrons, and the two across it 1.89 each on average. These counts move charge from anions to cations, so they compare only between sites with like neighbours, and to about 0.03 electron. In our tests an imbalance of under 0.2 electron followed the gradient poorly.", "The remaining notes are on the crystal's structure and ground state.", "The crystal's relaxation began in space group P-1 with 6 atoms in the primitive cell, and ended within 0.03 Å of the higher symmetry of space group Immm."]}, "run_times": {"this_property": ["r²SCAN+rVV10 single point with electric field gradients (6 atoms, 360 k-points): 7 s on 16 vCPUs (Intel Xeon).", "r²SCAN+rVV10 single point (6 atoms, 360 k-points): 7 s on 16 vCPUs (Intel Xeon).", "Together these used 3.7 vCPU-minutes."]}}